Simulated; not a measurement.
{"series": "Single impacts of O on a rearranged form of amorphous SiO₂ with F, along the normal, aimed at point 1 of an evenly scattered sequence", "what_changes": "the impact's energy", "about": "These values are gathered from the members' own records, and the series may have further members that aren't given here. A pair of members is compared in the methods that have both. The methods disagree on it if two put it in opposite orders, each by more than any stated margin, and it's otherwise too close to tell if one is within that margin. Signs are counted likewise. A percentage is null where the mean size is within the margin. Agreement between methods doesn't show that they're right.", "quantities": [{"quantity": "the share of its energy that the projectile takes away, in %", "methods_and_checks": ["Each value is from one trajectory of a neutral atom into a slab at rest, by Born–Oppenheimer dynamics in VASP in the functional that is named. It hasn't been checked against measurements. The periodic cells are small, which can change what leaves and the damage. Such cells were tested against much larger ones with Ar, on a learned potential. Where either cell lost an atom off its top, both lost as many in about 70%. The counts of broken bonds differed by 28% of their mean. Bonds are judged by distance."], "members": [{"member": "5 eV", "note": "In r²SCAN: The O stays, and once relaxed lies 0.9 Å beneath the host's top, bonded to 1 Si and 1 F (1.44 to 1.66 Å). Nothing leaves within 283 fs. Once relaxed, atoms of the slab that have moved by over 1 Å: none. The furthest move is 0.82 Å. Bonds between its remaining atoms that are broken: 1 Si–F. New ones: none. Its own record lists a doubt.", "r²SCAN": 0.0}, {"member": "25 eV", "note": "In r²SCAN: The O stays, and once relaxed lies 1.2 Å beneath the host's top, bonded to 1 Si and 1 O (1.45 to 1.68 Å). Nothing leaves within 227 fs. Once relaxed, atoms of the slab that have moved by over 1 Å: 1 Si and 1 F (the deepest began 2.3 Å beneath the host's top). The furthest move is 1.79 Å. Bonds between its remaining atoms that are broken: 1 Si–F and 1 Si–O. New ones: 1 Si–O and 1 Si–F (1.72 to 1.84 Å). Its own record lists a doubt.", "r²SCAN": 0.0}]}, {"quantity": "the projectile's greatest depth beneath the host's highest atom, in Å", "methods_and_checks": ["Each value is from one trajectory of a neutral atom into a slab at rest, by Born–Oppenheimer dynamics in VASP in the functional that is named. It hasn't been checked against measurements."], "members": [{"member": "5 eV", "note": "Its own record lists a doubt.", "r²SCAN": 1.5}, {"member": "25 eV", "note": "Its own record lists a doubt.", "r²SCAN": 1.5}]}, {"quantity": "the greatest kinetic energy of any of the slab's atoms, in eV", "methods_and_checks": ["Each value is from one trajectory of a neutral atom into a slab at rest, by Born–Oppenheimer dynamics in VASP in the functional that is named. It hasn't been checked against measurements."], "members": [{"member": "5 eV", "note": "Its own record lists a doubt.", "r²SCAN": 1.6}, {"member": "25 eV", "note": "Its own record lists a doubt.", "r²SCAN": 13.69}]}, {"quantity": "the potential energy at the step with the greatest force on the projectile, in eV", "methods_and_checks": ["Single points in VASP on structures from one r²SCAN trajectory for each member, counted from the slab at rest and the projectile far away. All the methods share those structures, and what an impact leaves is partly chance, so their agreement doesn't make a jump between members a trend. No such energy has been checked against a measurement."], "members": [{"member": "5 eV", "note": "Its own record lists a doubt.", "r²SCAN": 3.63, "r²SCAN+rVV10": 3.51, "PBEsol": 2.58, "RPBE": 3.67}, {"member": "25 eV", "note": "Its own record lists a doubt.", "r²SCAN": 9.38, "r²SCAN+rVV10": 9.31, "PBEsol": 8.36, "RPBE": 9.54}], "agreement": {"margin": 0.2, "all methods": {"on_each_member's_sign": {"agree": 2, "disagree": 0}, "on_each_pair's_order": {"agree": 1, "disagree": 0}}, "r²SCAN+rVV10 against r²SCAN": {"on_each_member's_sign": {"agree": 2, "disagree": 0}, "on_each_pair's_order": {"agree": 1, "disagree": 0}, "mean_difference": -0.095, "mean_absolute_difference_as_percent_of_the_mean_size": 1.5, "mean_absolute_difference_in_changes_between_members_as_percent_of_their_mean_size": 0.9}, "PBEsol against r²SCAN": {"on_each_member's_sign": {"agree": 2, "disagree": 0}, "on_each_pair's_order": {"agree": 1, "disagree": 0}, "mean_difference": -1.04, "mean_absolute_difference_as_percent_of_the_mean_size": 15.9, "mean_absolute_difference_in_changes_between_members_as_percent_of_their_mean_size": 0.5}, "RPBE against r²SCAN": {"on_each_member's_sign": {"agree": 2, "disagree": 0}, "on_each_pair's_order": {"agree": 1, "disagree": 0}, "mean_difference": 0.1, "mean_absolute_difference_as_percent_of_the_mean_size": 1.5, "mean_absolute_difference_in_changes_between_members_as_percent_of_their_mean_size": 2.1}}}, {"quantity": "the lasting energy of the relaxed slab and of all that left it, in eV", "methods_and_checks": ["Single points in VASP on structures from one r²SCAN trajectory for each member, counted from the slab at rest and the projectile far away. All the methods share those structures, and what an impact leaves is partly chance, so their agreement doesn't make a jump between members a trend. No such energy has been checked against a measurement. The periodic cells are small, which can change what leaves and the damage. Such cells were tested against much larger ones with Ar, on a learned potential. Where either cell lost an atom off its top, both lost as many in about 70%. The counts of broken bonds differed by 28% of their mean. Bonds are judged by distance."], "members": [{"member": "5 eV", "note": "Its own record lists a doubt.", "r²SCAN": -0.23, "r²SCAN+rVV10": -0.29, "PBEsol": -0.96, "RPBE": -0.24}, {"member": "25 eV", "note": "Its own record lists a doubt.", "r²SCAN": 2.85, "r²SCAN+rVV10": 2.77, "PBEsol": 1.69, "RPBE": 2.65}], "agreement": {"margin": 0.3, "all methods": {"on_each_member's_sign": {"agree": 1, "disagree": 0, "too_close_to_tell": 1}, "on_each_pair's_order": {"agree": 1, "disagree": 0}}, "r²SCAN+rVV10 against r²SCAN": {"on_each_member's_sign": {"agree": 1, "disagree": 0, "too_close_to_tell": 1}, "on_each_pair's_order": {"agree": 1, "disagree": 0}, "mean_difference": -0.07, "mean_absolute_difference_as_percent_of_the_mean_size": 4.5, "mean_absolute_difference_in_changes_between_members_as_percent_of_their_mean_size": 0.6}, "PBEsol against r²SCAN": {"on_each_member's_sign": {"agree": 1, "disagree": 0, "too_close_to_tell": 1}, "on_each_pair's_order": {"agree": 1, "disagree": 0}, "mean_difference": -0.945, "mean_absolute_difference_as_percent_of_the_mean_size": 61.4, "mean_absolute_difference_in_changes_between_members_as_percent_of_their_mean_size": 14.0}, "RPBE against r²SCAN": {"on_each_member's_sign": {"agree": 1, "disagree": 0, "too_close_to_tell": 1}, "on_each_pair's_order": {"agree": 1, "disagree": 0}, "mean_difference": -0.105, "mean_absolute_difference_as_percent_of_the_mean_size": 6.8, "mean_absolute_difference_in_changes_between_members_as_percent_of_their_mean_size": 6.2}}}]}